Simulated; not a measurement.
{"material": "amorphous Zr₂₉Y₂₇Cu₂₂Ti₂₂", "nominal_atomic_percent": {"Cu": 22.0, "Ti": 22.0, "Y": 27.0, "Zr": 29.0}, "how_its_cells_were_made": "The learned potential PET-MAD-S 1.6 cooled 6 melts of about 100 atoms (starting temperature 1700 to 2000 K) at 13 to 16 K/ps, with its pressure corrected to DFT's, to 45% of their starting temperature, and then to 300 K in a few ps. VASP, in r²SCAN at one k-point, without spin, then relaxed each glass's atoms and volume at 0 K. So fast a quench leaves more disorder than a real glass has, and the composition may really crystallise or unmix.", "cell": "Number 5 of 6. One cell's values scatter about the glass's.", "atoms_in_the_cell": {"Cu": 22, "Ti": 22, "Y": 26, "Zr": 29}, "structure": {"method": "A learned potential's quench, relaxed in r²SCAN by VASP.", "cubic_cell_side_angstrom": 12.888, "positions_angstrom": {"Cu": [[6.8, 10.79, 1.01], [5.78, 8.04, 12.61], [1.15, 6.87, 11.66], [12.22, 12.08, 9.5], [8.62, 6.66, 2.59], [9.57, 1.34, 2.96], [12.84, 0.14, 7.25], [7.76, 12.54, 9.41], [11.07, 8.1, 8.86], [9.35, 7.74, 5.01], [6.95, 0.43, 6.97], [1.27, 2.55, 0.56], [2.95, 3.85, 1.52], [3.14, 5.76, 3.04], [3.07, 11.11, 10.96], [3.11, 2.37, 8.86], [9.21, 10.14, 6.76], [4.16, 5.29, 8.64], [4.9, 12.31, 0.58], [5.71, 0.9, 4.66], [8.7, 11.93, 12.7], [12.55, 5.09, 6.51]], "Ti": [[10.5, 10.0, 4.55], [12.4, 11.08, 2.46], [10.97, 12.65, 4.3], [11.65, 7.59, 6.45], [5.7, 5.91, 11.23], [6.91, 5.32, 8.71], [12.36, 4.94, 11.8], [5.43, 3.22, 10.09], [6.78, 10.62, 8.03], [11.04, 0.27, 1.13], [9.27, 2.46, 0.18], [0.59, 12.03, 4.99], [7.67, 4.03, 11.29], [3.94, 10.32, 8.51], [10.27, 3.59, 10.69], [1.13, 6.36, 4.91], [10.19, 5.17, 0.49], [2.43, 8.15, 2.59], [1.86, 10.64, 6.93], [11.92, 2.31, 12.37], [7.65, 6.0, 0.34], [9.56, 11.33, 2.33]], "Y": [[2.57, 1.31, 5.89], [9.91, 0.11, 7.43], [7.23, 5.86, 5.4], [5.91, 10.83, 11.11], [5.31, 3.04, 6.94], [3.49, 7.85, 10.39], [9.51, 10.18, 9.83], [7.13, 0.64, 1.96], [8.5, 8.89, 12.88], [9.89, 4.69, 7.56], [3.65, 1.04, 2.54], [10.17, 0.49, 10.84], [12.81, 2.46, 9.27], [10.78, 5.44, 4.24], [12.78, 6.02, 9.16], [0.58, 5.63, 1.61], [12.04, 2.39, 5.65], [5.5, 3.59, 0.4], [5.11, 3.74, 3.67], [0.69, 9.66, 9.98], [11.16, 8.09, 2.23], [8.33, 2.34, 5.29], [3.52, 1.07, 11.69], [5.61, 7.3, 2.6], [2.51, 4.28, 11.06], [0.96, 12.43, 12.66]], "Zr": [[5.09, 0.24, 8.87], [11.37, 3.14, 2.17], [0.43, 9.08, 4.55], [7.97, 11.87, 4.87], [1.69, 3.75, 4.11], [3.4, 6.58, 0.36], [7.05, 8.04, 10.02], [1.98, 12.8, 8.89], [2.03, 4.32, 7.22], [2.44, 11.06, 3.13], [8.59, 7.69, 7.62], [4.67, 11.72, 6.01], [11.33, 7.77, 11.93], [6.8, 1.06, 11.57], [7.9, 2.38, 8.89], [0.98, 9.07, 0.4], [3.93, 5.91, 5.65], [3.83, 9.81, 0.52], [8.32, 3.93, 2.45], [9.44, 6.29, 10.43], [0.47, 1.07, 2.77], [8.02, 9.28, 3.12], [11.43, 10.63, 12.43], [6.61, 9.25, 5.6], [3.52, 8.93, 5.17], [5.33, 10.82, 3.19], [5.18, 7.71, 7.7], [1.83, 7.73, 7.33], [11.93, 10.46, 7.15]]}}, "density": {"method": "The volume that VASP's r²SCAN gave after the learned potential's quench.", "known_error": "Against 31 measured amorphous metals it was 3% high on average, and its root-mean-square error in a change was 9%.", "g_per_cm3": 5.75}, "resistivity": {"method": "Calculated by the Kubo–Greenwood formula, in r²SCAN without spin, by our plane-wave PAW DFT code, at 500 eV on a shifted 3×3×3 mesh. The formula's delta function is broadened to a half-width of 0.1 eV at 1/e of its height. The conductivity is averaged over the axes. The structure is VASP's relaxed one, with no thermal motion, so the temperature enters only by the Fermi function. Spin–orbit coupling, localisation beyond the cell, and a real sample's impurities, voids and surfaces are left out.", "known_error": "It narrowly missed our bar on 93 measured amorphous metals with under 40% of Mn, Fe and Co. It was about 10% low on average, and the root-mean-square error of the logarithm was 26% (32% among films), against 53% for one constant. By a split made afterwards, the 71 that are based on transition metals give 21% against 28%, with 83% of clearly different pairs in the right order, where our bar is 85%. All ten that measure over 300 µΩ cm came out at 0.4 to 0.7 of that. Only one of the 93 held nitrogen, and none was a boride or phosphide of an early transition metal.", "at_300_k_microohm_cm": 206.0, "at_other_broadenings_microohm_cm": {"0.05 eV": 210.0, "0.2 eV": 191.0, "0.4 eV": 177.0}, "notes_on_the_results": {"cautions": ["The ten checked alloys that were calculated at over 200 µΩ cm came out at 0.5 to 1.4 of their measured values, and mostly too low."]}}, "density_of_states": {"method": "Our sums over the same levels, in r²SCAN without spin, by our plane-wave PAW DFT code, each broadened by exp(−x²/s²) with s = 0.15 eV, and counting both spins.", "known_error": "It wasn't checked against measurements. A measured Sommerfeld coefficient is larger than the bare one, by the electrons' coupling to vibrations and spins.", "at_the_fermi_level_per_ev_and_atom": 1.0}, "run_times": ["r²SCAN ground state and Kubo–Greenwood sums in our DFT code (99 atoms): 431 s on 16 vCPUs (AMD EPYC)."]}